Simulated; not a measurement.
{"formula": "TiS2", "space_group": "R-3m", "property": "electric field gradients and quadrupole couplings", "method": {"name": "r²SCAN+rVV10", "program": "dft", "known_error": "In our tests on 74 crystals, 83 quadrupole couplings of various elements lay typically 10% from the measured ones, and within 25% four times in five, though small ones can be far off."}, "notes": ["The gradients are for atoms at rest. Vzz is the tensor's principal value of largest size. A coupling is the size of eQVzz/h, for the isotope's tabulated quadrupole moment Q (Stone, IAEA, INDC(NDS)-0833, 2021)."], "caution": "The crystal's structure or ground state is in some doubt; see the notes after the results.", "structure": {"cell": {"a": 3.41, "c": 18.91}, "sites": [["Ti", "3a", 0, 0, 0], ["S", "6c", 0, 0, 0.4076]], "relaxed_in": "r²SCAN+rVV10", "starting_structure": "a calculated one from the Materials Project"}, "values": {"sites": {"Ti": {"Vzz_1e21_V_per_m2": -1.67, "asymmetry": 0.0, "Vzz_axis": "along c", "isotope": "49Ti", "quadrupole_coupling_size_MHz": 9.99, "highest_NQR_line_MHz": 2.14}, "S": {"Vzz_1e21_V_per_m2": -1.33, "asymmetry": 0.0, "isotope": "33S", "quadrupole_coupling_size_MHz": 2.23, "highest_NQR_line_MHz": 1.11}}}, "ground_state": {"method": "r²SCAN+rVV10", "program": "dft", "energy_above_hull_meV_per_atom": 27, "magnetic_order": "none"}, "notes_on_the_results": {"notes": ["The remaining notes are on the crystal's structure and ground state.", "The crystal's relaxation moved far from the starting structure.", "The crystal lies 27 meV per atom above another structure of this formula, one from the Materials Project in space group P-3m1.", "In r²SCAN+rVV10, a gap as narrow as this crystal's is often half the real one, or less."]}, "run_times": {"this_property": ["r²SCAN+rVV10 single point with electric field gradients (3 atoms, 722 k-points): 9 s on 4 vCPUs (Intel Xeon)."]}}